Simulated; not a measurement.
{"formula": "Y6Cu5Ag", "space_group": "Cmmm", "property": "optical response and colour of a metal", "method": {"name": "r²SCAN", "program": "dft", "known_error": "In our tests on 21 metals, its reflectance near 633 nm missed the measured one by 4 percentage points in the median, but by 19 to 28 in copper, TiN and AuAl₂, and in an earlier test by 38 in VN."}, "notes": ["The spectrum is that of independent particles, without local fields or spin–orbit coupling. The free electrons' damping isn't calculated, but taken as 0.1 eV. The transitions between bands are smeared by 0.1 eV, and their lifetimes, which would smooth peaks and dips, are left out.", "A reflectance is a flat surface's at normal incidence, and the colour is that of its mirror reflection in daylight. They and ε are means over polarisations. The film is free-standing and has that mean ε, and the sunlight is AM1.5G. The sphere is far smaller than the wavelength, and a value for a range is a mean over photon energy.", "r²SCAN puts the filled d bands of Cu too high, so any transitions from them begin too low, in a true metal by some tenths of an eV.", "The lowest plasmon is taken as the first energy at which ε₁ rises through zero with an ε₂ under 2, or under 5 if that zero is sharp. The strongest peak of energy loss can lie far higher. Over 8 eV ε₁ often grazes zero, so the plasmon can be many eV wide, and another zero could have counted. Its energy hasn't been tested against measurement."], "structure": {"cell": {"a": 4.937, "b": 14.809, "c": 6.991}, "sites": [["Y", "4k", 0, 0, 0.2432], ["Y", "8n", 0, 0.3305, 0.247], ["Cu", "2b", 0.5, 0, 0], ["Cu", "4i", 0, 0.1654, 0], ["Cu", "4j", 0, 0.1656, 0.5], ["Ag", "2c", 0.5, 0, 0.5]], "relaxed_in": "r²SCAN", "starting_structure": "a calculated one from the Alexandria database"}, "values": {"unscreened_plasma_energy_of_free_electrons_eV": 4.9, "least_unscreened_plasma_energy_over_polarisations_eV": 4.78, "polarisation_of_plasmon_and_onset": "none, as they are those of the mean ε", "lowest_plasmon_eV": 11.95, "interband_onset_eV": null, "reflectance_percent": {"450 nm": 34, "550 nm": 38, "633 nm": 49, "650 nm": 54}, "permittivity_at_633_nm": {"ε1": -3.2, "ε2": 5.7}, "interband_ε2": {"0.5 eV": 48, "0.75 eV": 49, "1 eV": 33, "1.25 eV": 13, "1.5 eV": 6.8, "2 eV": 5.4, "3 eV": 6.2, "5 eV": 8.0}, "plasmonic_quality_−ε1/ε2_at_633_nm": 0.57, "colour_CIELAB": {"L*": 69, "a*": 4, "b*": 6, "C*": 7}, "sunlight_absorbed_by_an_opaque_piece_percent": 38, "daylight_through_a_10_nm_film_percent": 51, "width_of_hyperbolic_range_eV": 0.0, "absorption_of_a_small_sphere_in_water_um2_per_um3": {"400 to 700 nm": 31, "700 to 1350 nm": 6.4}, "mean_interband_ε2_from_800_to_2500_nm": 29}, "ground_state": {"method": "r²SCAN", "program": "dft", "energy_above_hull_meV_per_atom": 24, "magnetic_order": "none"}, "notes_on_the_results": {"notes": ["The free electrons' plasma energy is 4.90 eV (5.0 along a, 4.9 along b and 4.8 along c). The mean ε₁ first rises through zero at 2.57 eV, but with an ε₂ of 7.3 that is too damped to count as a plasmon. The lowest zero that is sharp, or has little loss, is the plasmon at 11.95 eV.", "Up to 8 eV, the mean ε₂ of the transitions between bands has a local peak of 11 at 4.5 eV. It is already over 1 at 0.3 eV, the lowest energy that is looked at, so no onset is given. A clear window, in which it stays under 1 just above the plasmon, is looked for only where the plasmon lies under 5 eV.", "Between 0.5 and 5 eV, a small sphere of it in water absorbs with its most prominent peak at 1.96 eV, where its cross-section for each volume is 37 μm² per μm³ and ε is −3.3 + 5.6i. By 5 eV that cross-section has risen further, to 66. The sphere's plasmon needs ε₁ near −3.5 and a small ε₂.", "From 2.52 eV to 2.59 eV, ε₁ is negative for one polarisation and positive for another. But to count as hyperbolic it has to be larger in size than ε₂ in both, and no such range is 0.05 eV wide. Within that stretch it comes nearest at 2.56 eV, where ε is −0.07 + 7.3i along a, −0.05 + 7.3i along b and 0.06 + 7.5i along c."]}, "run_times": {"this_property": ["r²SCAN single point with independent-particle optics (12 atoms, 216 k-points, 108-point k-mesh for the optics, 195 bands, k·p interpolation between the k-points): 2.1 min on 4 vCPUs (AMD EPYC)."]}}